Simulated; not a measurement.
{"formula": "Rb3Sc2USe6", "space_group": "C2/m", "property": "effective masses", "method": {"name": "r²SCAN+rVV10 without spin–orbit coupling or phonons, as the bare bands' conductivity masses, averaged over each edge's carriers at 300 K", "program": "The DFT code and BoltzTraP2 26.3.1", "known_error": "Our tests don't cover masses that fail their checks, or that are from a gap under 0.1 eV."}, "notes": ["Values are capped at 50 mₑ. A heavier mass is only rough, and the interpolation's noise can make it far too light.", "In reality an actinide's 5f bands are much changed by spin–orbit coupling and by correlation, which are left out, so the figures for any edge that is made of them are only a rough guide.", "The remaining notes are on the crystal's structure and ground state.", "A partly filled 5f shell has several states in r²SCAN, and a calculation can end in one that is up to 0.1 eV per atom above the lowest, with another gap and another ranking of the magnetic orders.", "The ground state's moments on uranium are the spins alone, without the orbital moments that spin–orbit coupling brings. The real moments on uranium, and their order, may be quite different, or they may vanish.", "r²SCAN puts the filled 5f levels of uranium too high and the empty ones too low, so the real gap may be much wider than r²SCAN's.", "r²SCAN+rVV10 can choose the wrong magnetic order, or give one to a crystal that really has none."], "caution": "Some of these results are doubtful; see the notes after them.", "values": {"electron_mass_mₑ": null, "hole_mass_mₑ": null}, "structure": {"cell": {"a": 7.114, "b": 12.321, "c": 8.231, "beta": 106.79}, "sites": [["Rb", "2a", 0, 0, 0], ["Rb", "4g", 0, 0.3371, 0], ["Sc", "4h", 0, 0.1671, 0.5], ["U", "2d", 0, 0.5, 0.5], ["Se", "4i", 0.2127, 0, 0.6912], ["Se", "8j", 0.2399, 0.3245, 0.6928]], "relaxed_in": "r²SCAN+rVV10", "starting_structure": "a calculated one from the Alexandria database"}, "ground_state": {"method": "r²SCAN+rVV10", "program": "dft", "energy_above_hull_meV_per_atom": 12, "magnetic_order": "ferromagnetic", "kind_of_order_is_decided_in_this_method": false}, "notes_on_the_results": {"notes": ["Carrier masses, by BoltzTraP2 on the DFT code's bands in r²SCAN+rVV10 without spin–orbit coupling, whose gap is 0.06 eV. They are averaged over the carriers in all of a band edge's valleys at 300 K, with one relaxation time. Below, k is in the reciprocal axes of the conventional cell. The figures in these notes are only a guide, and aren't given as values.", "Electrons, whose edge lies at the zone-boundary point k = (0, 1, 0): 0.47 mₑ along b, 0.49 at 7° from a and 0.91 at 7° from the normal to the ab plane, with a harmonic mean of 0.57. Their density-of-states mass, that of one band with both spins which would hold as many carriers as all their valleys do, is 0.81 mₑ. At the edge's own wavevector, the next band of its spin lies 0.77 eV higher. Among the states within 0.1 eV of the edge, that vertical distance falls to about 0.28 eV. The other spin's edge lies about 0.16 eV higher.", "Holes, whose edge lies at a point near k = (0.33, 1, −0.42): 2.19 mₑ along b, 2.22 along a and 330 normal to the ab plane, with a harmonic mean of 3.29. Their density-of-states mass, that of one band with both spins which would hold as many carriers as all their valleys do, is 3.79 mₑ. At the edge's own wavevector, the next band of its spin lies 0.15 eV lower. Among the states within 0.1 eV of the edge, that vertical distance falls to zero. The other spin's edge lies about 1.93 eV lower.", "With a gap under 0.1 eV the masses are unsure, since a slight error in the levels could close it, or change a light mass greatly.", "The remaining notes are on the crystal's structure and ground state.", "The magnetic order is undecided, since the lowest states are too close to rank with confidence.", "The gap depends on the order: in r²SCAN+rVV10 and on the same k-points, another state, with opposed spins and no net moment, has a gap of 0.28 eV."]}, "run_times": {"this_property": ["r²SCAN+rVV10 single point with band energies, 7 runs (12 atoms, 192 k-points, spin-polarised): from 66 s (bands at 1 k-point) to 3.3 min (bands at 320 k-points) on 16 vCPUs, summing to 16 min.", "BoltzTraP2, band interpolation and Boltzmann transport (12 atoms, 9 bands, 646 irreducible k-points): 30 s on 4 vCPUs (Intel Xeon).", "Together these used 4.2 vCPU-hours."]}}